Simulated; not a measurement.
{"formula": "K2AgYbCl6", "space_group": "R-3m", "property": "magnetic ground state among collinear orders", "method": {"name": "r²SCAN+rVV10", "program": "dft", "known_error": "On compounds of Ce, Yb and the actinides in our tests, it told rightly whether a magnet has a net moment or is an antiferromagnet in 29 of 41, and gave moments to 30 of 43 that have no magnetic order. Its competing phases and elements may have used any of our builds. Put on one zero, their energies agreed within 0.13 meV per atom in nine of ten, but about one magnetic run in fifty ended in another state."}, "notes": ["The moments are spins alone, and a site's is that within a sphere whose radius is about 0.4 of its atom's shortest bond.", "The values with spin–orbit coupling rest on a further run, with no atom moved and the spins started along c. All the others leave it out.", "r²SCAN binds trivalent Yb too weakly, by about 0.6 eV for each Yb atom beyond its usual error, and divalent YbCl₂ by 0.4, in our tests against measurement. It also puts Yb's filled 4f levels too high, which narrows the gap of a compound of divalent Yb or closes it.", "Beside the open 4f shell of trivalent Ce, Eu or Yb, the gap in r²SCAN+rVV10 usually opens at the 4f levels, and was 4 to 8 times too narrow in our tests on five oxides."], "caution": "Some of these results are doubtful; see the notes after them.", "structure": {"cell": {"a": 7.379, "c": 18.011}, "sites": [["K", "6c", 0, 0, 0.2407], ["Ag", "3a", 0, 0, 0], ["Yb", "3b", 0, 0, 0.5], ["Cl", "18h", 0.1666, 0.8334, 0.5805]], "relaxed_in": "r²SCAN+rVV10", "starting_structure": "a guess, made by putting other elements into another crystal's structure, and relaxing or resizing it with learned potentials"}, "values": {"magnetic_order": "antiferromagnetic", "kind_of_order_is_decided_in_this_method": true, "net_moment_μB_per_formula_unit": 0.0, "site_moments_μB": {"Yb": [0.78, -0.78]}, "with_spin_orbit": {"sizes_of_spin_moments_μB": {"Yb": 0.7}}, "without_it_on_the_same_k_points": {"sizes_of_spin_moments_μB": {"Yb": 0.78}}, "list_of_orders": [{"order": "the ground state's order (spins opposed in all of the Yb–Yb pairs at 7.36 Å and none at 7.38 Å)", "energy_meV_per_magnetic_atom": -5.7}, {"order": "spins opposed in 1/3 of the Yb–Yb pairs at 7.36 Å and 2/3 at 7.38 Å", "energy_meV_per_magnetic_atom": -4.9}, {"order": "spins opposed in 2/3 of the Yb–Yb pairs at 7.36 Å and 2/3 at 7.38 Å", "energy_meV_per_magnetic_atom": -4.7}, {"order": "parallel spins", "energy_meV_per_magnetic_atom": 0}]}, "ground_state": {"method": "r²SCAN+rVV10", "program": "dft", "energy_above_hull_meV_per_atom": 53}, "notes_on_the_results": {"notes": ["By their coarse meshes of k-points, the list's energies can be several meV off.", "The crystal's relaxation began in space group Fm-3m with 10 atoms in the primitive cell, and didn't keep that symmetry.", "Spins are opposed in all of the Yb–Yb pairs at 7.36 Å and in none at 7.38 Å. The spins form alternating (001) layers, 6.0 Å apart. In the usual cubic axes of the undistorted crystal, they are (111) layers.", "This is the lowest state found from 12 collinear starts. The list's distances and energies, per Yb, are from rougher runs with fewer k-points, on one structure close to the final one. With the two compared states relaxed and with the full k-points, this state lies 5.5 meV per Yb below parallel spins.", "The starting structure's symmetry leaves electrons in a partly filled degenerate level, so strains that split it were tried too, and led to this state. Parallel spins weren't found with the same distortion, so the small difference between the two may hold more than a coupling of the spins.", "Spin–orbit coupling, which the search of orders leaves out, splits an f shell's levels by itself, so the real crystal may gain nothing by distorting."]}}